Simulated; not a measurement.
{"formula": "Fe4O5F3", "space_group": "P1", "property": "effective masses", "method": {"name": "r²SCAN+U without spin–orbit coupling or phonons, as the bare bands' conductivity masses, averaged over each edge's carriers at 300 K", "program": "The DFT code and BoltzTraP2 26.3.1"}, "notes": ["A carrier's mass is the harmonic mean over directions.", "The distance to the next band is the least at one k-point, among the states within 0.1 eV of the edge.", "A density-of-states mass is that of one band with both spins which would hold as many carriers.", "The moments are held in their order, which a real crystal may have lost at 300 K. Another order, even of nearly the same energy, can halve or double a heavy mass.", "Values are capped at 50 mₑ. A heavier mass is only rough, and the interpolation's noise can make it far too light.", "These masses can depend strongly on the U, and with the same U two codes differed by a quarter in one of our tests. Real carriers in such a crystal may hop as small polarons, which are left out.", "Coordinates of k are in the reciprocal axes of the conventional cell.", "The remaining notes are on the crystal's structure and ground state.", "In our tests on oxides, the gap in r²SCAN with a U missed measured ones by 0.5 eV on average, and was about as often too wide as too narrow.", "r²SCAN+U can choose the wrong magnetic order, or give one to a crystal that really has none."], "caution": "Some of these results are doubtful; see the notes after them.", "structure": {"cell": {"a": 4.654, "b": 5.968, "c": 9.317, "alpha": 89.34, "beta": 85.74, "gamma": 89.21}, "sites": [["Fe", "1a", 0, 0, 0], ["Fe", "1a", 0.0025, 0.5045, 0.5139], ["Fe", "1a", 0.0125, 0.9912, 0.5096], ["Fe", "1a", 0.4546, 0.7538, 0.2364], ["Fe", "1a", 0.4787, 0.7526, 0.7307], ["Fe", "1a", 0.4996, 0.2524, 0.2576], ["Fe", "1a", 0.5494, 0.2353, 0.7687], ["Fe", "1a", 0.9715, 0.5, 0.0129], ["O", "1a", 0.1655, 0.758, 0.0942], ["O", "1a", 0.2015, 0.7446, 0.595], ["O", "1a", 0.2958, 0.4868, 0.3488], ["O", "1a", 0.2886, -0.004, 0.8572], ["O", "1a", 0.3074, 0.0142, 0.3475], ["O", "1a", 0.6809, 0.4939, 0.1625], ["O", "1a", 0.7016, 0.0117, 0.1543], ["O", "1a", 0.6978, 0.4916, 0.6597], ["O", "1a", 0.7044, -0.0027, 0.6533], ["O", "1a", 0.8197, 0.2419, 0.9152], ["F", "1a", 0.204, 0.2569, 0.1007], ["F", "1a", 0.2018, 0.2458, 0.6059], ["F", "1a", 0.2953, 0.4962, 0.8568], ["F", "1a", 0.7804, 0.7415, 0.9044], ["F", "1a", 0.8069, 0.751, 0.4033], ["F", "1a", 0.8066, 0.2497, 0.4094]], "relaxed_in": "r²SCAN+U (U = 2.5 eV on Fe)", "starting_structure": "a calculated one from the Materials Project"}, "values": {"electron_mass_mₑ": 1.8, "electron_masses_by_direction_mₑ": {"at 22° from the normal to the ac plane": 1.2, "at 27° from [11−1]": 1.4, "at 8° from [101]": 8.0}, "electron_density_of_states_mass_mₑ": 1.3, "effective_density_of_conduction_states_at_300_K_per_cm3": 3.6e+19, "conduction_bottom_at": "zone-boundary point k = (0, 0.5, 0.5)", "distance_to_the_next_conduction_band_of_its_spin_eV": 1.37, "distance_to_the_conduction_bottom_of_the_other_spin_eV": 0.17, "hole_mass_mₑ": 5.2, "hole_masses_by_direction_mₑ": {"along b": 1.9, "at 23° from [10−1]": 22, "at 14° from [101]": "over 50"}, "hole_density_of_states_mass_mₑ": 7.0, "effective_density_of_valence_states_at_300_K_per_cm3": 4.7e+20, "valence_top_at": "zone-boundary point k = (0.5, 0, 0.5)", "distance_to_the_next_valence_band_of_its_spin_eV": 0.24, "distance_to_the_valence_top_of_the_other_spin_eV": 0.13}, "ground_state": {"method": "r²SCAN+U", "program": "dft", "energy_above_hull_meV_per_atom": 74, "magnetic_order": "ferrimagnetic"}, "notes_on_the_results": {"notes": ["Holes, whose edge lies at the zone-boundary point k = (0.5, 0, 0.5): 1.92 mₑ along b, 22.1 at 23° from [10−1] and 120 at 14° from [101], with a harmonic mean of 5.23. Their density-of-states mass, that of one band with both spins which would hold as many carriers as all their valleys do, is 7.02 mₑ. At the edge's own wavevector, the next band of its spin lies 0.52 eV lower. Among the states within 0.1 eV of the edge, that vertical distance falls to about 0.24 eV. The other spin's edge lies about 0.13 eV lower.", "HSE06 puts the valence top at zone-boundary point k = (0.5, 0, 0), so the holes' masses may differ from these.", "The gap of these bands, 0.45 eV, is well under HSE06's, 1.40, but HSE06 can overstate the gaps of such compounds, so either may be the nearer.", "The real crystal may be a metal, without these band edges.", "The remaining notes are on the crystal's structure and ground state.", "Another structure of this formula, one from the Materials Project in space group Amm2, lies 8 meV per atom below the crystal."], "on_the_method": {"known_error": "We have no test on magnets or on bands as narrow as its holes', whose masses depend strongly on the functional and the U, and whose real carriers often hop as small polarons."}}, "run_times": {"this_property": ["r²SCAN+U single point with band energies, 6 runs (24 atoms, 144 k-points, spin-polarised): from 41 s (bands at 1 k-point) to 2.6 min (bands at 320 k-points) on 16 vCPUs (AMD EPYC), summing to 11 min.", "BoltzTraP2, band interpolation and Boltzmann transport (24 atoms, 7 bands, 629 irreducible k-points): 10 s on 4 vCPUs (AMD EPYC).", "Together these used 3.0 vCPU-hours."]}}